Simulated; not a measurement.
{"material": "amorphous La₁O₀.₉₁N₀.₃₉ on SiGe", "family": "amorphous insulators on silicon, germanium and other cubic channels", "design": {"channel": "SiGe", "host": "La", "guest": null, "share": 0.4, "nitrogen": 0.3}, "what": "one periodic stack of amorphous La₁O₀.₉₁N₀.₃₉ and SiGe(001), with two interfaces", "formula": "La47Ge44N23O52Si44", "method": "A stack is periodic, with two abrupt interfaces on SiGe(001), and has no native oxide, interlayer, hydrogen or fixed charge. The insulator has just enough extra anions to take the electrons of the faces' cut bonds. The channel is an unstrained, ordered cell of eight atoms, and not a random alloy. The insulator was melted and quenched between the faces by the learned potential PET-MAD, with every mass set to 25 u, under restraints that keep the channel whole, its back bonds free of anions, the anions apart and the film unpolarised. Then r²SCAN relaxed it for up to about eight steps at one k-point, with the channel's inner planes held, and lined up the two sides by the potentials at their atoms. The insulator's edges are medians over 6 cells of the glass alone, which PET-MAD quenched and r²SCAN relaxed. They are from PBE0 with 1/ε∞ of exact exchange, in one snapshot of PET-MAD's zero-point and 300 K vibrations. The channel's edges are HSE06's at r²SCAN's lattice, with the valence edge raised as spin–orbit coupling raises r²SCAN's. The code is our DFT code, but for the channel's lattice and spin–orbit shift and the glass's ε∞, which are VASP's.", "check_against_measurements": {"summary": "This method failed its check, against internal photoemission from one group on 12 channels and photoemission from seven groups on silicon. Between channels, a change in the insulator's conduction edge over the channel's valence edge was 0.68 eV off (root mean square), where 0.5 was allowed and predicting no change gives 0.70. A change of insulator was 0.69 eV off for electrons, against 0.64, and 0.87 for holes, against 0.92. Without silica, both were about twice as far off as predicting no change. Against internal photoemission, the conduction edges of insulators other than silica lay 0.5 eV too low on silicon, on average, and 0.5 eV too high on germanium. Barriers for holes were 0.7 eV too high on average, and Al₂O₃'s and HfO₂'s on silicon 0.9 to 2.3 eV too high. Nine of the alloy channels weren't compared, SiGe among them. The channel's gap, which the barrier for electrons subtracts, is unchecked, as are the density, the permittivity and the bonds.", "properties": {}}, "caveats": ["The potential feels no long-range field, and it sets where the ions near the interface end up, and so the interface's dipole. Melting eight pairs again in r²SCAN moved their mean barriers by up to 0.7 eV, and the standard errors leave that out.", "A stack has a gap if r²SCAN gives it over 0.3 eV at its one k-point. The others are averaged in, and the mean is unsound if they are the majority.", "By our own rule, a cell is partly crystallised if its cations' strongest Bragg peak is over half a perfect crystal's. Glassy ones have 0.15 to 0.4 of it, and some lie between.", "The hybrid's gaps of these glasses can miss those of real films by about 2 eV either way. Silica's is 9.9 eV against a measured 8.9 (Afanas'ev and Stesmans, 2000)."], "this_stack": {"electron_barrier_ev": 0.852, "hole_barrier_ev": 1.069, "r2scan_gap_at_one_k_point_ev": 0.411}, "mean_of_all_stacks": {"electron_barrier_ev": null, "hole_barrier_ev": null, "percent_with_a_gap": 40.0}, "partly_crystallised": false, "strongest_bragg_peak_of_the_cations": 0.465, "mean_atom_of_the_channel_faces": {"bonds_to_insulator_anions": 1.688, "bonds_to_insulator_cations": 0.0, "bonds_along_the_face": 0.125, "share_with_under_four_bonds": 0.188}, "largest_force_left_ev_angstrom": 0.193, "quench_ps": 13.8, "structure_from_learned_potential": {"lattice_angstrom": [[11.106, 0.0, 0.0], [0.0, 11.106, 0.0], [0.0, 0.0, 33.878]], "sites_fractional": [["Si", 0.9777, 0.9878, 0.4095], ["Ge", 0.2707, 0.2785, 0.4127], ["Si", 0.0314, 0.5256, 0.4142], ["Ge", 0.239, 0.7438, 0.4165], ["Si", 0.5166, 0.0214, 0.4122], ["Ge", 0.7289, 0.2415, 0.4169], ["Si", 0.4975, 0.4871, 0.4063], ["Ge", 0.7652, 0.7719, 0.4155], ["Si", 0.1274, 0.3872, 0.3696], ["Ge", 0.3799, 0.1288, 0.37], ["Si", 0.1207, 0.8723, 0.3705], ["Ge", 0.3776, 0.6325, 0.3702], ["Si", 0.6285, 0.3696, 0.3678], ["Ge", 0.872, 0.1344, 0.3707], ["Si", 0.6258, 0.8789, 0.3708], ["Ge", 0.8849, 0.6329, 0.3718], ["Si", 0.0054, 0.2536, 0.3299], ["Ge", 0.2459, 0.0012, 0.3299], ["Si", 0.0043, 0.7515, 0.3278], ["Ge", 0.252, 0.5055, 0.3277], ["Si", 0.5032, 0.2498, 0.3274], ["Ge", 0.7484, 0.0038, 0.3287], ["Si", 0.5059, 0.7533, 0.3291], ["Ge", 0.7529, 0.5048, 0.3299], ["Si", 0.1223, 0.125, 0.2868], ["Ge", 0.3778, 0.375, 0.2868], ["Si", 0.1223, 0.625, 0.2868], ["Ge", 0.3778, 0.875, 0.2868], ["Si", 0.6223, 0.125, 0.2868], ["Ge", 0.8778, 0.375, 0.2868], ["Si", 0.6223, 0.625, 0.2868], ["Ge", 0.8778, 0.875, 0.2868], ["Si", 0.0027, 0.0, 0.2459], ["Ge", 0.2472, 0.25, 0.2459], ["Si", 0.0027, 0.5, 0.2459], ["Ge", 0.2472, 0.75, 0.2459], ["Si", 0.5027, 0.0, 0.2459], ["Ge", 0.7472, 0.25, 0.2459], ["Si", 0.5027, 0.5, 0.2459], ["Ge", 0.7472, 0.75, 0.2459], ["Si", 0.1223, 0.375, 0.2049], ["Ge", 0.3778, 0.125, 0.2049], ["Si", 0.1223, 0.875, 0.2049], ["Ge", 0.3778, 0.625, 0.2049], ["Si", 0.6223, 0.375, 0.2049], ["Ge", 0.8778, 0.125, 0.2049], ["Si", 0.6223, 0.875, 0.2049], ["Ge", 0.8778, 0.625, 0.2049], ["Si", 0.0027, 0.25, 0.1639], ["Ge", 0.2472, 0.0, 0.1639], ["Si", 0.0027, 0.75, 0.1639], ["Ge", 0.2472, 0.5, 0.1639], ["Si", 0.5027, 0.25, 0.1639], ["Ge", 0.7472, 0.0, 0.1639], ["Si", 0.5027, 0.75, 0.1639], ["Ge", 0.7472, 0.5, 0.1639], ["Si", 0.1223, 0.125, 0.1229], ["Ge", 0.3778, 0.375, 0.1229], ["Si", 0.1223, 0.625, 0.1229], ["Ge", 0.3778, 0.875, 0.1229], ["Si", 0.6223, 0.125, 0.1229], ["Ge", 0.8778, 0.375, 0.1229], ["Si", 0.6223, 0.625, 0.1229], ["Ge", 0.8778, 0.875, 0.1229], ["Si", 0.0091, 0.9945, 0.0811], ["Ge", 0.2449, 0.2524, 0.0792], ["Si", 0.0023, 0.4993, 0.0814], ["Ge", 0.252, 0.7455, 0.0817], ["Si", 0.4999, 0.0047, 0.0832], ["Ge", 0.7474, 0.2499, 0.0824], ["Si", 0.5034, 0.4992, 0.0801], ["Ge", 0.7539, 0.7435, 0.0807], ["Si", 0.1197, 0.3839, 0.0374], ["Ge", 0.3828, 0.1282, 0.0391], ["Si", 0.1297, 0.8664, 0.0388], ["Ge", 0.375, 0.62, 0.0377], ["Si", 0.6272, 0.3741, 0.0394], ["Ge", 0.8863, 0.1289, 0.0433], ["Si", 0.6232, 0.878, 0.046], ["Ge", 0.8826, 0.6159, 0.0364], ["Si", 0.9784, 0.2692, 0.9995], ["Ge", 0.277, 0.9795, 0.9968], ["Si", 0.0451, 0.7061, 0.9992], ["Ge", 0.207, 0.5414, 0.9932], ["Si", 0.529, 0.2336, 0.9984], ["Ge", 0.7392, 0.014, 0.0055], ["Si", 0.4941, 0.7712, 0.0049], ["Ge", 0.7636, 0.4719, 0.9918], ["N", 0.3532, 0.929, 0.6139], ["La", 0.5723, 0.0024, 0.7446], ["La", 0.2811, 0.9014, 0.7653], ["La", 0.4872, 0.5294, 0.9427], ["O", 0.6534, 0.1114, 0.8944], ["O", 0.0483, 0.0542, 0.4464], ["O", 0.77, 0.0535, 0.7304], ["O", 0.8781, 0.1841, 0.8521], ["La", 0.0162, 0.2891, 0.6489], ["La", 0.762, 0.2853, 0.901], ["O", 0.1381, 0.4283, 0.5292], ["O", 0.2494, 0.7551, 0.7103], ["O", 0.9276, 0.6629, 0.7799], ["O", 0.6374, 0.6113, 0.5217], ["La", 0.5107, 0.551, 0.5739], ["La", 0.7751, 0.2247, 0.7914], ["N", 0.6519, 0.9905, 0.8121], ["O", 0.8865, 0.9161, 0.5215], ["La", 0.5158, 0.128, 0.8391], ["O", 0.0979, 0.1404, 0.5335], ["La", 0.5636, 0.6441, 0.7408], ["N", 0.2387, 0.2854, 0.6289], ["La", 0.7788, 0.7173, 0.9323], ["O", 0.9941, 0.7547, 0.9569], ["O", 0.4022, 0.8728, 0.9859], ["O", 0.3836, 0.1113, 0.5292], ["La", 0.7416, 0.0146, 0.4833], ["O", 0.1552, 0.8829, 0.5165], ["O", 0.846, 0.7204, 0.8693], ["O", 0.6381, 0.8301, 0.6978], ["O", 0.8207, 0.886, 0.6103], ["O", 0.9457, 0.9286, 0.8026], ["O", 0.6461, 0.1532, 0.5296], ["La", 0.0115, 0.2698, 0.482], ["O", 0.6399, 0.4117, 0.6087], ["La", 0.0824, 0.3254, 0.8382], ["N", 0.2531, 0.452, 0.8243], ["La", 0.7512, 0.7661, 0.5531], ["La", 0.7607, 0.7207, 0.654], ["O", 0.6225, 0.6228, 0.8082], ["La", 0.1085, 0.7987, 0.661], ["O", 0.4406, 0.9587, 0.4482], ["La", 0.4955, 0.2414, 0.4899], ["N", 0.2399, 0.2524, 0.4646], ["O", 0.5533, 0.2137, 0.7735], ["O", 0.5962, 0.107, 0.6274], ["La", 0.2444, 0.2572, 0.9446], ["N", 0.0766, 0.7623, 0.5939], ["La", 0.8433, 0.8588, 0.7512], ["N", 0.2611, 0.4925, 0.9453], ["N", 0.4255, 0.4895, 0.7581], ["O", 0.6508, 0.8427, 0.8939], ["La", 0.4895, 0.4588, 0.8271], ["O", 0.1547, 0.442, 0.7186], ["O", 0.3697, 0.6562, 0.5178], ["La", 0.2428, 0.0311, 0.4789], ["La", 0.4497, 0.7727, 0.6531], ["La", 0.2752, 0.4971, 0.4837], ["N", 0.6163, 0.8831, 0.516], ["La", 0.3865, 0.1295, 0.6511], ["O", 0.0109, 0.4985, 0.8637], ["La", 0.7776, 0.5055, 0.4776], ["O", 0.8502, 0.3344, 0.6935], ["O", 0.5652, 0.5481, 0.4437], ["N", 0.9114, 0.1399, 0.616], ["O", 0.3253, 0.079, 0.8033], ["N", 0.7139, 0.5057, 0.9423], ["La", 0.8046, 0.9747, 0.8599], ["La", 0.9331, 0.4889, 0.7306], ["La", 0.2411, 0.577, 0.7674], ["N", 0.2356, 0.77, 0.8207], ["O", 0.8471, 0.3566, 0.5191], ["La", 0.5274, 0.001, 0.5688], ["O", 0.471, 0.8241, 0.7698], ["La", 0.8169, 0.5418, 0.8312], ["O", 0.9052, 0.6425, 0.517], ["O", 0.9069, 0.3849, 0.788], ["N", 0.9604, 0.4422, 0.4477], ["La", 0.0151, 0.5494, 0.5671], ["O", 0.3333, 0.625, 0.6143], ["N", 0.8759, 0.8929, 0.4312], ["O", 0.9254, 0.8494, 0.6895], ["O", 0.5702, 0.7252, 0.9669], ["O", 0.5051, 0.5658, 0.6753], ["N", 0.1316, 0.6245, 0.4362], ["La", 0.7727, 0.2767, 0.5766], ["La", 0.2263, 0.5801, 0.8778], ["La", 0.2457, 0.2637, 0.5591], ["N", 0.6791, 0.3534, 0.8431], ["La", 0.7801, 0.035, 0.6563], ["O", 0.0377, 0.1949, 0.9635], ["La", 0.2674, 0.7821, 0.5669], ["O", 0.4328, 0.9643, 0.8764], ["N", 0.4435, 0.5951, 0.8803], ["La", 0.2273, 0.0149, 0.8689], ["La", 0.0016, 0.9801, 0.5725], ["O", 0.4726, 0.2936, 0.9588], ["N", 0.5995, 0.7303, 0.6061], ["O", 0.3982, 0.393, 0.4274], ["O", 0.3782, 0.0644, 0.7162], ["La", 0.5122, 0.7853, 0.8414], ["La", 0.5465, 0.9677, 0.9324], ["O", 0.4454, 0.3081, 0.6872], ["La", 0.0262, 0.7688, 0.8352], ["N", 0.2344, 0.0246, 0.9477], ["La", 0.6403, 0.4001, 0.6755], ["N", 0.6105, 0.1263, 0.4325], ["O", 0.7874, 0.9483, 0.96], ["La", 0.3078, 0.4666, 0.6654], ["O", 0.9289, 0.404, 0.6019], ["N", 0.9781, 0.5962, 0.6559], ["O", 0.4089, 0.3873, 0.5288], ["N", 0.2111, 0.2161, 0.8824], ["N", 0.0719, 0.5512, 0.6538], ["O", 0.8685, 0.3468, 0.9799], ["La", 0.0213, 0.9754, 0.9512], ["O", 0.6265, 0.1257, 0.9851], ["La", 0.5141, 0.7436, 0.4761], ["La", 0.0092, 0.7868, 0.4794], ["La", 0.3707, 0.2671, 0.7506], ["O", 0.0265, 0.9372, 0.8874], ["O", 0.7459, 0.5733, 0.7082]]}, "structure_after_r2scan": {"lattice_angstrom": [[11.106, 0.0, 0.0], [0.0, 11.106, 0.0], [0.0, 0.0, 33.878]], "sites_fractional": [["Si", 0.9743, 0.9844, 0.4091], ["Ge", 0.2672, 0.274, 0.4117], ["Si", 0.0293, 0.5226, 0.4153], ["Ge", 0.2395, 0.7441, 0.4188], ["Si", 0.5123, 0.0215, 0.4117], ["Ge", 0.7281, 0.2412, 0.419], ["Si", 0.4929, 0.4831, 0.4054], ["Ge", 0.7588, 0.7684, 0.4171], ["Si", 0.1241, 0.3849, 0.3685], ["Ge", 0.3764, 0.127, 0.3679], ["Si", 0.1205, 0.8699, 0.3705], ["Ge", 0.3747, 0.6327, 0.37], ["Si", 0.6281, 0.3676, 0.3676], ["Ge", 0.8705, 0.135, 0.3706], ["Si", 0.6232, 0.877, 0.3698], ["Ge", 0.8791, 0.6312, 0.3709], ["Si", 0.0034, 0.2519, 0.3293], ["Ge", 0.2432, 0.9979, 0.3291], ["Si", 0.0026, 0.7501, 0.3284], ["Ge", 0.251, 0.5043, 0.328], ["Si", 0.5029, 0.2498, 0.3274], ["Ge", 0.7478, 0.003, 0.3291], ["Si", 0.5037, 0.7518, 0.3287], ["Ge", 0.7506, 0.5021, 0.3292], ["Si", 0.1223, 0.125, 0.2868], ["Ge", 0.3778, 0.375, 0.2868], ["Si", 0.1223, 0.625, 0.2868], ["Ge", 0.3778, 0.875, 0.2868], ["Si", 0.6223, 0.125, 0.2868], ["Ge", 0.8778, 0.375, 0.2868], ["Si", 0.6223, 0.625, 0.2868], ["Ge", 0.8778, 0.875, 0.2868], ["Si", 0.0027, 0.0, 0.2459], ["Ge", 0.2472, 0.25, 0.2459], ["Si", 0.0027, 0.5, 0.2459], ["Ge", 0.2472, 0.75, 0.2459], ["Si", 0.5027, 0.0, 0.2459], ["Ge", 0.7472, 0.25, 0.2459], ["Si", 0.5027, 0.5, 0.2459], ["Ge", 0.7472, 0.75, 0.2459], ["Si", 0.1223, 0.375, 0.2049], ["Ge", 0.3778, 0.125, 0.2049], ["Si", 0.1223, 0.875, 0.2049], ["Ge", 0.3778, 0.625, 0.2049], ["Si", 0.6223, 0.375, 0.2049], ["Ge", 0.8778, 0.125, 0.2049], ["Si", 0.6223, 0.875, 0.2049], ["Ge", 0.8778, 0.625, 0.2049], ["Si", 0.0027, 0.25, 0.1639], ["Ge", 0.2472, 0.0, 0.1639], ["Si", 0.0027, 0.75, 0.1639], ["Ge", 0.2472, 0.5, 0.1639], ["Si", 0.5027, 0.25, 0.1639], ["Ge", 0.7472, 0.0, 0.1639], ["Si", 0.5027, 0.75, 0.1639], ["Ge", 0.7472, 0.5, 0.1639], ["Si", 0.1223, 0.125, 0.1229], ["Ge", 0.3778, 0.375, 0.1229], ["Si", 0.1223, 0.625, 0.1229], ["Ge", 0.3778, 0.875, 0.1229], ["Si", 0.6223, 0.125, 0.1229], ["Ge", 0.8778, 0.375, 0.1229], ["Si", 0.6223, 0.625, 0.1229], ["Ge", 0.8778, 0.875, 0.1229], ["Si", 0.0074, 0.9945, 0.0815], ["Ge", 0.2451, 0.2515, 0.0796], ["Si", 0.0004, 0.499, 0.0817], ["Ge", 0.252, 0.7457, 0.0823], ["Si", 0.4993, 0.0045, 0.0836], ["Ge", 0.7475, 0.2493, 0.0829], ["Si", 0.5028, 0.4983, 0.0806], ["Ge", 0.7529, 0.7443, 0.0812], ["Si", 0.1176, 0.3807, 0.0384], ["Ge", 0.3799, 0.1251, 0.0392], ["Si", 0.1271, 0.8645, 0.0397], ["Ge", 0.3723, 0.6167, 0.039], ["Si", 0.625, 0.3713, 0.0401], ["Ge", 0.8827, 0.1253, 0.0435], ["Si", 0.6201, 0.8755, 0.0463], ["Ge", 0.8787, 0.6156, 0.037], ["Si", 0.9746, 0.2665, 0.0006], ["Ge", 0.273, 0.9759, 0.9976], ["Si", 0.0428, 0.7035, 0.0005], ["Ge", 0.2046, 0.5379, 0.9946], ["Si", 0.5269, 0.23, 0.999], ["Ge", 0.7353, 0.0109, 0.0059], ["Si", 0.4889, 0.7676, 0.0061], ["Ge", 0.7601, 0.4689, 0.9927], ["N", 0.3474, 0.9169, 0.6161], ["La", 0.5663, 0.9946, 0.7462], ["La", 0.2739, 0.8942, 0.7679], ["La", 0.4846, 0.5242, 0.943], ["O", 0.6479, 0.1005, 0.8954], ["O", 0.0419, 0.0465, 0.4472], ["O", 0.7624, 0.0484, 0.7314], ["O", 0.8711, 0.1731, 0.8524], ["La", 0.0126, 0.2804, 0.6526], ["La", 0.757, 0.2769, 0.901], ["O", 0.1345, 0.4119, 0.5275], ["O", 0.2374, 0.7512, 0.7121], ["O", 0.9205, 0.6562, 0.7819], ["O", 0.6317, 0.6039, 0.5204], ["La", 0.5066, 0.5364, 0.5728], ["La", 0.7702, 0.2144, 0.7914], ["N", 0.6517, 0.9886, 0.8122], ["O", 0.8787, 0.9116, 0.5206], ["La", 0.5111, 0.1212, 0.8406], ["O", 0.0963, 0.1338, 0.5321], ["La", 0.563, 0.6358, 0.7418], ["N", 0.2357, 0.2781, 0.631], ["La", 0.7763, 0.7134, 0.934], ["O", 0.9921, 0.7514, 0.9582], ["O", 0.3947, 0.8665, 0.987], ["O", 0.3777, 0.1051, 0.5298], ["La", 0.7321, 0.0051, 0.4826], ["O", 0.1474, 0.8705, 0.5178], ["O", 0.8433, 0.7149, 0.8703], ["O", 0.6393, 0.8253, 0.6965], ["O", 0.8075, 0.8866, 0.6087], ["O", 0.9553, 0.9219, 0.8008], ["O", 0.6447, 0.1493, 0.5287], ["La", 0.0111, 0.2612, 0.4811], ["O", 0.6284, 0.3916, 0.6076], ["La", 0.0794, 0.3174, 0.839], ["N", 0.2444, 0.4481, 0.8245], ["La", 0.7423, 0.7609, 0.5532], ["La", 0.77, 0.718, 0.6544], ["O", 0.6175, 0.6119, 0.8088], ["La", 0.1227, 0.8444, 0.6646], ["O", 0.4367, 0.9629, 0.4483], ["La", 0.4881, 0.2313, 0.4885], ["N", 0.2366, 0.2447, 0.4631], ["O", 0.546, 0.2068, 0.7744], ["O", 0.5979, 0.1029, 0.6266], ["La", 0.2415, 0.2541, 0.9461], ["N", 0.0759, 0.7781, 0.6035], ["La", 0.8421, 0.8528, 0.7529], ["N", 0.2584, 0.4893, 0.9468], ["N", 0.4197, 0.4856, 0.758], ["O", 0.6429, 0.8326, 0.8949], ["La", 0.482, 0.4491, 0.8271], ["O", 0.1482, 0.4305, 0.7189], ["O", 0.3632, 0.6466, 0.5183], ["La", 0.236, 0.0218, 0.4811], ["La", 0.4577, 0.7588, 0.6519], ["La", 0.2732, 0.4902, 0.4833], ["N", 0.604, 0.8785, 0.5174], ["La", 0.3864, 0.1231, 0.6522], ["O", 0.0036, 0.4844, 0.8656], ["La", 0.7685, 0.5025, 0.4766], ["O", 0.8468, 0.3259, 0.6979], ["O", 0.5582, 0.5403, 0.4439], ["N", 0.9128, 0.1339, 0.6186], ["O", 0.3219, 0.0752, 0.8032], ["N", 0.7113, 0.5046, 0.9433], ["La", 0.7965, 0.9661, 0.8618], ["La", 0.9315, 0.4832, 0.7334], ["La", 0.2357, 0.5686, 0.7675], ["N", 0.2344, 0.7642, 0.8229], ["O", 0.8573, 0.3708, 0.5254], ["La", 0.5231, 0.9996, 0.569], ["O", 0.4666, 0.816, 0.77], ["La", 0.8117, 0.5347, 0.8335], ["O", 0.8945, 0.641, 0.515], ["O", 0.9008, 0.3792, 0.7896], ["N", 0.9578, 0.4396, 0.4485], ["La", 0.9851, 0.5111, 0.5599], ["O", 0.3416, 0.611, 0.6136], ["N", 0.8705, 0.8898, 0.4294], ["O", 0.9246, 0.8545, 0.6905], ["O", 0.564, 0.7222, 0.9677], ["O", 0.5054, 0.5541, 0.6773], ["N", 0.1297, 0.6217, 0.4358], ["La", 0.7651, 0.263, 0.5788], ["La", 0.2216, 0.5721, 0.879], ["La", 0.2439, 0.2553, 0.5603], ["N", 0.6701, 0.3407, 0.8448], ["La", 0.7761, 0.0279, 0.6587], ["O", 0.0329, 0.1936, 0.9641], ["La", 0.257, 0.7698, 0.5703], ["O", 0.4263, 0.9567, 0.8777], ["N", 0.438, 0.586, 0.8802], ["La", 0.2229, 0.0124, 0.8715], ["La", 0.993, 0.9737, 0.5731], ["O", 0.4698, 0.2904, 0.9597], ["N", 0.6093, 0.7066, 0.608], ["O", 0.3924, 0.3876, 0.425], ["O", 0.364, 0.0574, 0.7162], ["La", 0.5, 0.7725, 0.8433], ["La", 0.5405, 0.9587, 0.9337], ["O", 0.4508, 0.2961, 0.6883], ["La", 0.0236, 0.7656, 0.8372], ["N", 0.2301, 0.0199, 0.9485], ["La", 0.6435, 0.393, 0.6752], ["N", 0.6087, 0.1245, 0.431], ["O", 0.7836, 0.9435, 0.9605], ["La", 0.3146, 0.4555, 0.6681], ["O", 0.9125, 0.4024, 0.6095], ["N", 0.9989, 0.6001, 0.6544], ["O", 0.4047, 0.378, 0.5275], ["N", 0.2129, 0.214, 0.8837], ["N", 0.0914, 0.5631, 0.6563], ["O", 0.866, 0.3462, 0.9816], ["La", 0.016, 0.9728, 0.9524], ["O", 0.6246, 0.1232, 0.9854], ["La", 0.5056, 0.7376, 0.4774], ["La", 0.0018, 0.7831, 0.4789], ["La", 0.3642, 0.2558, 0.7517], ["O", 0.0217, 0.9315, 0.8887], ["O", 0.7501, 0.569, 0.7077]]}, "definitions": "The barrier for holes is the channel's valence edge less the insulator's, and that for electrons is the insulator's conduction edge less the channel's. By our own rule, the glass's valence edge passes over one filled level for every 20 anions, which in oxides usually puts it 0.2 to 0.7 eV under the highest, and with nitrogen can put it further. Its conduction edge passes over up to as many empty levels that are spread over fewer than ten atoms.", "notes_on_the_results": {"why_null": "Most of this design's stacks have no gap, so charge can cross their interfaces and pin the line-up. The mean barriers are left null, as are those of each stack with no gap."}, "run_times": ["r²SCAN and HSE06 on the channel's crystal in our DFT code (8 atoms): 40 s on 16 vCPUs (AMD EPYC).", "melt, quench and vibrations of the glass with PET-MAD, 6 runs (92 atoms): 809 to 1,671 s each on 4 vCPUs (AMD EPYC, Intel Xeon).", "r²SCAN relaxation of the glass in our DFT code, 6 runs (92 atoms): 412 to 1,314 s each on 16 vCPUs (AMD EPYC).", "levels of the glass in our DFT code, once with HSE06 and twice with dielectric-dependent PBE0, 6 runs (92 atoms): 327 to 481 s each on 16 vCPUs (AMD EPYC).", "melt and quench of the insulator on the channel with PET-MAD, 10 runs (210 atoms): 487 to 1,163 s each on 16 vCPUs (AMD EPYC, Intel Xeon).", "r²SCAN relaxation of the stack in our DFT code, 10 runs (210 atoms): 398 to 913 s each on 16 vCPUs (AMD EPYC, Intel Xeon)."]}